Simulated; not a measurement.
{"formula": "Zr2ON2", "space_group": "P1", "property": "electric field gradients and quadrupole couplings", "method": {"name": "r²SCAN", "program": "dft", "known_error": "In our tests on 74 crystals, 83 quadrupole couplings of various elements lay typically 10% from the measured ones, and within 25% four times in five, though small ones can be far off."}, "notes": ["The gradients are for atoms at rest. Vzz is the tensor's principal value of largest size. A coupling is the size of eQVzz/h, for the isotope's tabulated quadrupole moment Q (Stone, IAEA, INDC(NDS)-0833, 2021). A site's number counts its element's sites in the structure's order.", "The remaining notes are on the crystal's structure and ground state.", "The gap in r²SCAN is typically 20 to 30% too narrow, by our tests."], "caution": "Some of these results are doubtful; see the notes after them.", "structure": {"cell": {"a": 8.776, "b": 8.782, "c": 8.79, "alpha": 109.61, "beta": 109.26, "gamma": 109.42}, "sites": [["Zr", "1a", 0, 0, 0], ["Zr", "1a", 0.0065, 0.5077, 0.5011], ["Zr", "1a", 0.042, 0.7749, 0.3109], ["Zr", "1a", 0.217, 0.7411, 0.031], ["Zr", "1a", 0.246, 0.5297, 0.2721], ["Zr", "1a", 0.259, 0.0361, 0.786], ["Zr", "1a", 0.299, 0.3187, 0.5344], ["Zr", "1a", 0.4642, 0.2857, 0.2518], ["Zr", "1a", 0.5001, 0.5631, 0.0586], ["Zr", "1a", 0.5091, 0.062, 0.5622], ["Zr", "1a", 0.5448, 0.7927, 0.8242], ["Zr", "1a", 0.7183, 0.2472, 0.0305], ["Zr", "1a", 0.7448, 0.0232, 0.275], ["Zr", "1a", 0.7568, 0.5435, 0.7828], ["Zr", "1a", 0.8021, 0.8298, 0.5493], ["Zr", "1a", 0.9718, 0.2835, 0.7458], ["O", "1a", 0.0304, 0.2589, 0.5195], ["O", "1a", 0.2402, 0.0722, 0.5475], ["O", "1a", 0.27, 0.0008, 0.0225], ["O", "1a", 0.2826, 0.5744, 0.5557], ["O", "1a", 0.5312, 0.5694, 0.3301], ["O", "1a", 0.7269, 0.2736, 0.3002], ["O", "1a", 0.7717, 0.3066, 0.832], ["O", "1a", 0.7864, 0.795, 0.2717], ["N", "1a", 0.0192, 0.7626, 0.5542], ["N", "1a", 0.0335, 0.0809, 0.7979], ["N", "1a", 0.2182, 0.266, 0.2534], ["N", "1a", 0.2247, 0.4882, 0.0132], ["N", "1a", 0.2978, 0.8054, 0.3199], ["N", "1a", 0.4811, 0.987, 0.7656], ["N", "1a", 0.4855, 0.8133, 0.0509], ["N", "1a", 0.4977, 0.3049, 0.0177], ["N", "1a", 0.5123, 0.5201, 0.8142], ["N", "1a", 0.5297, 0.2907, 0.5098], ["N", "1a", 0.7168, 0.0269, 0.5132], ["N", "1a", 0.7407, 0.7589, 0.7341], ["N", "1a", 0.8002, 0.0463, 0.0597], ["N", "1a", 0.9807, 0.7741, 0.0558], ["N", "1a", 0.9827, 0.497, 0.2348], ["N", "1a", 0.9942, 0.5405, 0.7479]], "relaxed_in": "r²SCAN", "starting_structure": "a calculated one from the Materials Project"}, "values": {"sites": {"Zr1": {"Vzz_1e21_V_per_m2": -5.64, "asymmetry": 0.48, "isotope": "91Zr", "quadrupole_coupling_size_MHz": 24.0, "highest_NQR_line_MHz": 6.92}, "Zr2": {"Vzz_1e21_V_per_m2": -9.51, "asymmetry": 0.87, "isotope": "91Zr", "quadrupole_coupling_size_MHz": 40.5, "highest_NQR_line_MHz": 10.9}, "Zr3": {"Vzz_1e21_V_per_m2": -10.6, "asymmetry": 0.87, "isotope": "91Zr", "quadrupole_coupling_size_MHz": 45.1, "highest_NQR_line_MHz": 12.2}, "Zr4": {"Vzz_1e21_V_per_m2": -8.21, "asymmetry": 0.15, "isotope": "91Zr", "quadrupole_coupling_size_MHz": 34.9, "highest_NQR_line_MHz": 10.4}, "Zr5": {"Vzz_1e21_V_per_m2": 13.2, "asymmetry": 0.43, "isotope": "91Zr", "quadrupole_coupling_size_MHz": 56.0, "highest_NQR_line_MHz": 16.3}, "Zr6": {"Vzz_1e21_V_per_m2": 14.9, "asymmetry": 0.36, "isotope": "91Zr", "quadrupole_coupling_size_MHz": 63.2, "highest_NQR_line_MHz": 18.5}, "Zr7": {"Vzz_1e21_V_per_m2": -6.41, "asymmetry": 0.95, "isotope": "91Zr", "quadrupole_coupling_size_MHz": 27.3, "highest_NQR_line_MHz": 7.27}, "Zr8": {"Vzz_1e21_V_per_m2": -12.9, "asymmetry": 0.66, "isotope": "91Zr", "quadrupole_coupling_size_MHz": 54.9, "highest_NQR_line_MHz": 15.4}, "Zr9": {"Vzz_1e21_V_per_m2": 7.67, "asymmetry": 0.83, "isotope": "91Zr", "quadrupole_coupling_size_MHz": 32.6, "highest_NQR_line_MHz": 8.88}, "Zr10": {"Vzz_1e21_V_per_m2": -5.42, "asymmetry": 0.39, "isotope": "91Zr", "quadrupole_coupling_size_MHz": 23.1, "highest_NQR_line_MHz": 6.72}, "Zr11": {"Vzz_1e21_V_per_m2": -7.74, "asymmetry": 0.18, "isotope": "91Zr", "quadrupole_coupling_size_MHz": 32.9, "highest_NQR_line_MHz": 9.82}, "Zr12": {"Vzz_1e21_V_per_m2": -7.91, "asymmetry": 0.69, "isotope": "91Zr", "quadrupole_coupling_size_MHz": 33.7, "highest_NQR_line_MHz": 9.38}, "Zr13": {"Vzz_1e21_V_per_m2": 13.9, "asymmetry": 0.57, "isotope": "91Zr", "quadrupole_coupling_size_MHz": 59.2, "highest_NQR_line_MHz": 16.8}, "Zr14": {"Vzz_1e21_V_per_m2": 12.1, "asymmetry": 0.27, "isotope": "91Zr", "quadrupole_coupling_size_MHz": 51.4, "highest_NQR_line_MHz": 15.2}, "Zr15": {"Vzz_1e21_V_per_m2": -5.05, "asymmetry": 0.3, "isotope": "91Zr", "quadrupole_coupling_size_MHz": 21.5, "highest_NQR_line_MHz": 6.33}, "Zr16": {"Vzz_1e21_V_per_m2": 12.5, "asymmetry": 0.83, "isotope": "91Zr", "quadrupole_coupling_size_MHz": 53.3, "highest_NQR_line_MHz": 14.5}, "O1": {"Vzz_1e21_V_per_m2": 1.41, "asymmetry": 0.98, "isotope": "17O", "quadrupole_coupling_size_MHz": 0.872, "highest_NQR_line_MHz": 0.231}, "O2": {"Vzz_1e21_V_per_m2": 1.74, "asymmetry": 0.61, "isotope": "17O", "quadrupole_coupling_size_MHz": 1.08, "highest_NQR_line_MHz": 0.304}, "O3": {"Vzz_1e21_V_per_m2": 1.89, "asymmetry": 0.72, "isotope": "17O", "quadrupole_coupling_size_MHz": 1.17, "highest_NQR_line_MHz": 0.324}, "O4": {"Vzz_1e21_V_per_m2": 1.8, "asymmetry": 0.6, "isotope": "17O", "quadrupole_coupling_size_MHz": 1.12, "highest_NQR_line_MHz": 0.316}, "O5": {"Vzz_1e21_V_per_m2": -1.6, "asymmetry": 0.91, "isotope": "17O", "quadrupole_coupling_size_MHz": 0.991, "highest_NQR_line_MHz": 0.266}, "O6": {"Vzz_1e21_V_per_m2": 2.03, "asymmetry": 0.63, "isotope": "17O", "quadrupole_coupling_size_MHz": 1.26, "highest_NQR_line_MHz": 0.354}, "O7": {"Vzz_1e21_V_per_m2": -1.91, "asymmetry": 0.99, "isotope": "17O", "quadrupole_coupling_size_MHz": 1.18, "highest_NQR_line_MHz": 0.313}, "O8": {"Vzz_1e21_V_per_m2": 2.18, "asymmetry": 0.53, "isotope": "17O", "quadrupole_coupling_size_MHz": 1.35, "highest_NQR_line_MHz": 0.385}, "N1": {"Vzz_1e21_V_per_m2": 1.57, "asymmetry": 0.62, "Vzz_axis": "at 82° to its shortest bond (to Zr)", "isotope": "14N", "quadrupole_coupling_size_MHz": 0.776, "highest_NQR_line_MHz": 0.701}, "N2": {"Vzz_1e21_V_per_m2": 1.85, "asymmetry": 0.54, "Vzz_axis": "at 85° to its shortest bond (to Zr)", "isotope": "14N", "quadrupole_coupling_size_MHz": 0.916, "highest_NQR_line_MHz": 0.81}, "N3": {"Vzz_1e21_V_per_m2": -1.19, "asymmetry": 0.8, "Vzz_axis": "at 20° to its shortest bond (to Zr)", "isotope": "14N", "quadrupole_coupling_size_MHz": 0.586, "highest_NQR_line_MHz": 0.556}, "N4": {"Vzz_1e21_V_per_m2": 1.29, "asymmetry": 0.73, "Vzz_axis": "at 61° to its shortest bond (to Zr)", "isotope": "14N", "quadrupole_coupling_size_MHz": 0.635, "highest_NQR_line_MHz": 0.592}, "N5": {"Vzz_1e21_V_per_m2": 1.5, "asymmetry": 0.05, "Vzz_axis": "at 68° to its shortest bond (to Zr)", "isotope": "14N", "quadrupole_coupling_size_MHz": 0.742, "highest_NQR_line_MHz": 0.565}, "N6": {"Vzz_1e21_V_per_m2": 1.17, "asymmetry": 0.73, "Vzz_axis": "at 66° to its shortest bond (to Zr)", "isotope": "14N", "quadrupole_coupling_size_MHz": 0.577, "highest_NQR_line_MHz": 0.538}, "N7": {"Vzz_1e21_V_per_m2": -1.46, "asymmetry": 0.53, "Vzz_axis": "at 24° to its shortest bond (to Zr)", "isotope": "14N", "quadrupole_coupling_size_MHz": 0.723, "highest_NQR_line_MHz": 0.638}, "N8": {"Vzz_1e21_V_per_m2": 1.11, "asymmetry": 0.95, "Vzz_axis": "at 36° to its shortest bond (to Zr)", "isotope": "14N", "quadrupole_coupling_size_MHz": 0.549, "highest_NQR_line_MHz": 0.542}, "N9": {"Vzz_1e21_V_per_m2": -1.1, "asymmetry": 0.86, "Vzz_axis": "at 30° to its shortest bond (to Zr)", "isotope": "14N", "quadrupole_coupling_size_MHz": 0.545, "highest_NQR_line_MHz": 0.526}, "N10": {"Vzz_1e21_V_per_m2": 1.52, "asymmetry": 0.51, "Vzz_axis": "at 77° to its shortest bond (to Zr)", "isotope": "14N", "quadrupole_coupling_size_MHz": 0.753, "highest_NQR_line_MHz": 0.661}, "N11": {"Vzz_1e21_V_per_m2": 1.25, "asymmetry": 0.6, "Vzz_axis": "at 70° to its shortest bond (to Zr)", "isotope": "14N", "quadrupole_coupling_size_MHz": 0.618, "highest_NQR_line_MHz": 0.556}, "N12": {"Vzz_1e21_V_per_m2": -1.46, "asymmetry": 0.65, "Vzz_axis": "at 29° to its shortest bond (to Zr)", "isotope": "14N", "quadrupole_coupling_size_MHz": 0.72, "highest_NQR_line_MHz": 0.657}, "N13": {"Vzz_1e21_V_per_m2": 1.3, "asymmetry": 0.31, "Vzz_axis": "at 65° to its shortest bond (to Zr)", "isotope": "14N", "quadrupole_coupling_size_MHz": 0.642, "highest_NQR_line_MHz": 0.532}, "N14": {"Vzz_1e21_V_per_m2": 1.42, "asymmetry": 0.8, "Vzz_axis": "at 70° to its shortest bond (to Zr)", "isotope": "14N", "quadrupole_coupling_size_MHz": 0.701, "highest_NQR_line_MHz": 0.666}, "N15": {"Vzz_1e21_V_per_m2": -0.86, "asymmetry": 0.88, "Vzz_axis": "at 39° to its shortest bond (to Zr)", "isotope": "14N", "quadrupole_coupling_size_MHz": 0.425, "highest_NQR_line_MHz": 0.412}, "N16": {"Vzz_1e21_V_per_m2": 1.55, "asymmetry": 0.6, "Vzz_axis": "at 78° to its shortest bond (to Zr)", "isotope": "14N", "quadrupole_coupling_size_MHz": 0.764, "highest_NQR_line_MHz": 0.687}}}, "ground_state": {"method": "r²SCAN", "program": "dft", "energy_above_hull_meV_per_atom": 6, "magnetic_order": "none"}, "notes_on_the_results": {"notes": ["By Löwdin's projections, N1's p orbital along the axis of Vzz holds 1.42 electrons, and the two across it 1.44 each on average; N16's p orbital along the axis of Vzz holds 1.41 electrons, and the two across it 1.45 each on average; N2's p orbital along the axis of Vzz holds 1.40 electrons, and the two across it 1.44 each on average. These counts move charge from anions to cations, so they compare only between sites with like neighbours, and to about 0.03 electron. In our tests an imbalance of under 0.2 electron followed the gradient poorly.", "Where the asymmetry is near 1, Vzz's sign and axis say little.", "The remaining notes are on the crystal's structure and ground state.", "The crystal lies 6 meV per atom above another structure of this formula, one from the Materials Project in space group P1 too but with its atoms arranged differently."]}, "run_times": {"this_property": ["r²SCAN single point with electric field gradients (40 atoms, 96 k-points): 45 s on 16 vCPUs (AMD EPYC).", "r²SCAN single point (40 atoms, 96 k-points): 73 s on 16 vCPUs (AMD EPYC).", "Together these used 31 vCPU-minutes."]}}